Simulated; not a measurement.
{"formula": "K3VO3S", "space_group": "P2_1/m", "property": "Seebeck coefficient against doping and temperature", "of": {"carriers": "electrons"}, "method": {"name": "Boltzmann equation at a constant relaxation time, on HSE06's bands with spin–orbit coupling, as our own script fitted them to its levels and r²SCAN's", "program": "The DFT code and BoltzTraP2 26.3.1", "known_error": "In our only tests with gaps over 1 eV in r²SCAN, on three oxides and TiCoSb, whose gaps reach 2.2 eV, it fell short of all 14 measured coefficients, typically by a third. Our checks add no k-points between the lines that a note describes, so a value can occasionally be off by several times what they show, above all where many bands cross near an edge, as in a supercell."}, "notes": ["Each mass is that of one parabolic band with as many electrons and the same conductivity or Seebeck coefficient.", "The values without an axis are for grains of all orientations side by side. In so low a symmetry the axes are the conductivity's principal ones, which are found anew at each doping and temperature.", "While one sign of carrier conducts, the coefficient depends on how the relaxation time changes with energy, and not on its length. The second set of values has scattering in proportion to the density of states, which in doped crystals missed measurements by more, nearly always falling short, and sometimes had the wrong sign.", "Doping only moves the Fermi level in the static crystal's bands, which is crude at 10²¹ per cm³. Phonon drag and polarons are left out, and whether the crystal can be so doped or so heated isn't calculated.", "The remaining notes are on the crystal's structure and ground state.", "In a chromate or an alkali metal's vanadate, the gap in r²SCAN can be too wide, as four were by 15 to 23% in our tests."], "caution": "Some of these results are doubtful; see the notes after them.", "structure": {"cell": {"a": 6.595, "b": 5.872, "c": 8.77, "beta": 103.12}, "sites": [["K", "2e", 0.1865, 0.25, 0.0313], ["K", "2e", 0.2551, 0.25, 0.4996], ["K", "2e", 0.7194, 0.25, 0.223], ["V", "2e", 0.8019, 0.25, 0.709], ["O", "2e", 0.6891, 0.25, 0.5157], ["O", "4f", 0.0485, 0.5161, 0.2425], ["S", "2e", 0.5556, 0.25, 0.8475]], "relaxed_in": "r²SCAN", "starting_structure": "a calculated one from the Materials Project"}, "values": {"net_doping_per_cm3": [1e+18, 1e+19, 1e+20, 1e+21], "seebeck_coefficient_microvolt_per_K": {"300 K": [-736, -537, -340, -150], "600 K": [-796, -598, -400, -201], "900 K": [-826, -627, -429, -229]}, "seebeck_coefficient_with_scattering_by_density_of_states_microvolt_per_K": {"300 K": [-658, -460, -266, -94], "600 K": [-754, -556, -358, -165], "900 K": [-800, -602, -404, -207]}, "seebeck_coefficient_by_axis_microvolt_per_K": {"best conducting": {"300 K": [-741, -543, -346, -153], "600 K": [-795, -597, -398, -199], "900 K": [-822, -624, -425, -225]}, "second": {"300 K": [-738, -540, -343, -154], "600 K": [-802, -604, -405, -208], "900 K": [-834, -635, -437, -238]}, "third": {"300 K": [-720, -522, -325, -139], "600 K": [-790, -592, -394, -197], "900 K": [-820, -621, -423, -224]}}, "conductivity_over_relaxation_time_1e18_per_ohm_m_s": {"300 K": [0.0055, 0.055, 0.54, 4.7], "600 K": [0.0031, 0.031, 0.31, 2.8], "900 K": [0.0021, 0.021, 0.21, 2.0]}, "conductivity_over_relaxation_time_by_axis_1e18_per_ohm_m_s": {"best conducting": {"300 K": [0.0078, 0.078, 0.77, 6.8], "600 K": [0.0045, 0.045, 0.45, 4.0], "900 K": [0.003, 0.03, 0.3, 2.8]}, "second": {"300 K": [0.0052, 0.052, 0.51, 4.4], "600 K": [0.003, 0.03, 0.3, 2.7], "900 K": [0.0021, 0.021, 0.21, 2.0]}, "third": {"300 K": [0.0036, 0.036, 0.35, 2.8], "600 K": [0.0019, 0.019, 0.18, 1.6], "900 K": [0.0012, 0.012, 0.12, 1.1]}}, "fermi_level_above_the_conduction_band_bottom_eV": {"300 K": [-0.16, -0.1, -0.04, 0.03], "600 K": [-0.39, -0.27, -0.15, -0.02], "900 K": [-0.63, -0.45, -0.27, -0.08]}, "conductivity_mass_in_electron_masses": {"300 K": [5.1, 5.1, 5.2, 6.0], "600 K": [9.0, 9.0, 9.1, 10], "900 K": [13, 13, 13, 14]}, "seebeck_mass_in_electron_masses": {"300 K": [6.5, 6.5, 6.5, 6.1], "600 K": [5.2, 5.2, 5.2, 4.9], "900 K": [4.4, 4.4, 4.3, 4.1]}, "highest_power_factor_over_relaxation_time_1e10_W_per_m_K2_s": {"300 K": 11, "600 K": 11, "900 K": 10}, "doping_at_that_power_factor_per_cm3": {"300 K": 7e+20, "600 K": 1e+21, "900 K": 1e+21}, "seebeck_coefficient_at_that_power_factor_microvolt_per_K": {"300 K": -181, "600 K": -201, "900 K": -229}, "gap_of_these_bands_eV": 4.34}, "ground_state": {"method": "r²SCAN", "program": "dft", "energy_above_hull_meV_per_atom": 0, "magnetic_order": "none"}, "notes_on_the_results": {"notes": ["The electrons are so heavy that they may hop rather than move in bands, which the calculation assumes.", "The bands are r²SCAN's, corrected by a fit to HSE06's own levels at 36 k-points. Near the edges the fit misses a point that is left out of it by about 3 meV, on average.", "The bands have a gap of 4.34 eV, against a gap of 3.41 eV in r²SCAN with spin–orbit coupling.", "Within 0.3 eV of their bottom, the conduction bands have minima at Γ (one valley), at the zone-boundary point k = (0.5, 0.5, 0) (one valley, shared by 2 bands, 0.02 eV higher), at the zone-boundary point k = (0, 0, 0.5) (one valley, 0.13 eV higher), at Γ (one valley, 0.17 eV higher) and further off at other points. Here k is in the reciprocal axes of the conventional cell. Valleys with a barrier of under 15 meV between them count as one. Where two bands cross, the interpolation can make the crossing look like a valley.", "The sums count the calculated bands' states within 1.2 eV of the band edges, with BoltzTraP2's limit on the Fermi function's argument (fd._FD_XMAX) set to 60. For the second set, our script finds the mean squared velocity at each energy in bins of 0.005 meV, on up to eight randomly shifted k-meshes.", "BoltzTraP2 interpolated the bands from 236 k-points that symmetry leaves distinct, and misses further points near the edges by about 1 meV. The crystal's lattice planes lie up to 8.5 Å apart, so each k-point near a band edge was put on a line of 12 across the zone, at right angles to those planes. As a check, the sums were repeated with lines of half as many, and with a Fourier series that is smoother from one line to the next, each time with other random shifts. That changes the given tables of Seebeck coefficients and conductivities by 2% or less, with a coefficient's size taken as at least 86 μV/K and at most 500.", "The highest power factor is sought among the dopings of 10¹⁷ to 10²¹ per cm³ that give the coefficient the carriers' own sign, and leave the Fermi level within 0.5 eV of the gap. At 600 and 900 K it is still rising at one of those limits."]}, "run_times": {"this_property": ["r²SCAN+SOC single point with band energies, 4 runs (16 atoms, 36 k-points): from 12 s (bands at 6 k-points) to 29 s (bands at 49 k-points) on 16 vCPUs (AMD EPYC), summing to 78 s.", "Gaussian-process model of a hybrid's correction to the bands, 3 runs: 1 s each on 4 vCPUs (Intel Xeon), summing to 3 s.", "HSE06+SOC single point with band energies, 2 runs (16 atoms, 12 k-points, light settings): 2.0 min (bands at 12 k-points) and 2.2 min (bands at 18 k-points) on 16 vCPUs (AMD EPYC).", "r²SCAN+SOC single point with band energies, 2 runs (16 atoms, 36 k-points): 86 s (bands at 91 k-points) and 1.8 min (bands at 90 k-points) on 16 vCPUs (Intel Xeon).", "BoltzTraP2, band interpolation and Boltzmann transport, 3 runs (16 atoms, 12 bands): from 19 s (236 irreducible k-points) to 22 s (122 irreducible k-points) on 4 vCPUs (AMD EPYC), summing to 62 s.", "BoltzTraP2, band interpolation and search for valleys (16 atoms, 12 bands, 61 irreducible k-points): 4 s on 4 vCPUs (AMD EPYC).", "Together these used 2.4 vCPU-hours."]}}